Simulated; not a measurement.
{"material": "amorphous In₅₅Sn₄₅ oxide", "family": "amorphous oxide semiconductors", "design": {"base": "Sn", "second": "In", "second_percent": 55, "third": null, "third_percent": 0, "fourth": null, "fourth_percent": 0}, "nominal_atomic_percent": {"In": 20.18, "O": 63.3, "Sn": 16.51}, "method": "One cell of this glass, which learned potentials quenched from the melt and DFT then relaxed. One cell's values scatter about the glass's. Springs kept the hot anions from pairing. So fast a quench leaves more disorder than a real glass has, and the composition may really crystallise or unmix. VASP then calculated the cells in r²SCAN+rVV10 at one k-point, without spin. A cell counts as relaxed if no force is over 0.15 eV/Å. A learned potential proposes how the ions follow a strain or a field, and directions in which it slides are pinned. That can leave one cell's modulus a fifth too high. The moduli are Voigt's averages, an upper bound. Neighbours are counted within 1.32 times the cation's usual distance to its three nearest anions, and their means are over the cations. The mean bond length averages each kind of bond's median. The formation energy is from the elements' crystals and molecules, whose runs had their own cutoff and k-meshes, with no correction. The electrons' responses are plain r²SCAN's. The spectrum is of independent electrons on a finer mesh, with the empty bands raised by HSE06's shift. Tauc's line is fitted where α is 30,000 to 200,000 per cm, and no gap is given where it ends well below the cells' lowest transitions. The index is at 633 nm, from ε∞ in a finite field, with that spectrum's dispersion.", "check_against_measurements": {"summary": "Against measurements on dense films and bulk glasses of oxides and oxynitrides, this method's mean error, and its root-mean-square error in a change, were: density 1% low and 5% (45 cases); Young's modulus 18% low and 21% (29 cases); index 1% high and 3% (34 cases); dielectric constant κ 3% low and 37% (76 cases); Tauc gap 13% low and 23% (31 cases, and 1 with no value). Over amorphous materials of all sorts, they were 1% high and 2% for 50 bond lengths, and 1% high and 13% for 53 coordination numbers. No formation energy or thermal conductivity was compared.", "properties": {"density": {"bar": "met", "least_change_taken_as_resolved": "12%"}, "Young's modulus": {"bar": "missed, with an error in a change of 21% (23% among films), against a bar of 11% and 64% for predicting no change", "least_change_taken_as_resolved": "26%"}, "refractive index": {"bar": "missed, with an error in a change of 4.1% among films, against a bar of 3.5% and 19% for predicting no change", "least_change_taken_as_resolved": "7%"}, "dielectric constant κ": {"bar": "missed, with an error in a change of 37% (45% among films), against a bar of 15% and 90% for predicting no change", "least_change_taken_as_resolved": "57%"}, "mean bond length": {"bar": "missed, with an error in a change of 2.7% among films, against a bar of 2% and 22% for predicting no change", "least_change_taken_as_resolved": "4%"}, "mean coordination number": {"bar": "missed, with an error in a change of 13% (15% among films), against a bar of 10% and 69% for predicting no change", "least_change_taken_as_resolved": "17%"}}}, "atoms_in_the_cell": {"In": 20, "O": 62, "Sn": 16}, "density_g_per_cm3": 6.626, "youngs_modulus_gpa": 100.569, "mean_coordination": 5.75, "mean_bond_length_angstrom": 2.12, "formation_energy_ev_per_atom": -1.754, "static_dielectric_constant": 14.667, "bulk_modulus_gpa": 89.853, "shear_modulus_gpa": 38.284, "hse06_gap_between_levels_at_gamma_ev": 2.2, "failures": [], "structure_from_the_learned_potential": {"cubic_cell_side_angstrom": 10.939, "positions_angstrom": {"In": [[7.097, 0.136, 4.431], [2.969, 8.102, 10.464], [8.813, 10.896, 7.875], [9.535, 3.507, 9.002], [0.646, 3.043, 3.521], [1.453, 5.343, 7.918], [4.469, 0.01, 7.197], [1.066, 3.736, 0.226], [3.948, 1.895, 4.646], [3.297, 2.141, 9.335], [6.44, 2.858, 2.062], [3.711, 3.96, 1.787], [1.41, 7.434, 5.174], [4.566, 5.254, 9.942], [3.894, 7.423, 7.222], [7.905, 9.136, 1.605], [6.761, 7.412, 4.599], [6.687, 6.226, 1.439], [1.308, 2.189, 6.81], [7.279, 1.306, 10.23]], "O": [[0.515, 9.195, 4.163], [1.759, 9.629, 9.676], [0.291, 10.714, 1.456], [8.837, 10.13, 3.383], [5.634, 1.531, 0.563], [7.422, 4.109, 6.178], [7.606, 4.514, 2.536], [10.113, 9.164, 6.809], [5.146, 1.59, 8.477], [10.517, 10.787, 9.038], [7.614, 7.807, 8.005], [4.597, 9.5, 10.432], [7.659, 7.455, 2.798], [2.505, 0.65, 7.944], [10.253, 2.641, 1.731], [2.822, 5.934, 6.112], [8.42, 3.067, 10.768], [4.005, 6.667, 0.788], [1.276, 7.559, 0.544], [5.736, 9.837, 2.267], [2.041, 8.514, 6.901], [2.368, 3.49, 8.011], [10.495, 3.423, 7.076], [4.907, 3.308, 3.4], [2.076, 2.742, 4.984], [10.592, 1.171, 3.872], [9.863, 8.256, 1.264], [8.404, 0.106, 0.703], [5.539, 6.388, 6.129], [2.972, 5.147, 3.379], [10.146, 4.382, 4.121], [8.004, 2.0, 8.278], [5.51, 6.786, 8.92], [8.566, 0.23, 5.887], [5.865, 1.185, 5.853], [0.528, 2.156, 9.942], [1.951, 2.944, 1.93], [3.946, 0.641, 2.882], [8.386, 6.593, 5.812], [4.985, 9.085, 7.77], [2.873, 0.861, 0.049], [2.92, 6.522, 8.963], [8.584, 5.824, 0.197], [10.544, 7.687, 9.134], [5.268, 6.293, 3.433], [6.926, 7.988, 0.16], [5.993, 9.366, 4.908], [3.491, 10.876, 5.365], [5.565, 4.513, 0.785], [0.165, 4.965, 9.617], [0.404, 0.374, 6.448], [7.686, 1.595, 3.075], [2.968, 9.113, 2.05], [7.222, 10.423, 9.11], [0.054, 6.235, 6.489], [3.508, 8.022, 4.473], [8.836, 5.355, 8.017], [4.619, 3.488, 6.055], [5.962, 4.279, 8.508], [10.93, 5.21, 1.3], [3.169, 3.859, 10.616], [1.328, 7.075, 3.115]], "Sn": [[6.888, 5.844, 7.588], [10.226, 10.487, 4.996], [10.407, 6.752, 10.886], [1.012, 9.93, 7.814], [6.246, 8.678, 9.37], [9.451, 0.864, 2.233], [9.386, 4.694, 5.876], [9.523, 7.354, 7.494], [4.238, 9.773, 3.833], [4.432, 10.851, 1.023], [3.322, 7.038, 2.647], [0.909, 0.299, 10.579], [4.341, 5.069, 4.894], [0.684, 8.75, 2.14], [6.262, 2.745, 7.153], [9.156, 4.286, 1.394]]}}, "structure_relaxed_by_dft": {"cubic_cell_side_angstrom": 10.914, "positions_angstrom": {"In": [[7.068, 0.113, 4.399], [2.986, 8.083, 10.422], [8.799, 10.897, 7.856], [9.501, 3.51, 8.989], [0.663, 3.05, 3.508], [1.454, 5.324, 7.893], [4.465, 0.003, 7.186], [1.059, 3.712, 0.218], [3.935, 1.886, 4.643], [3.303, 2.13, 9.314], [6.453, 2.873, 2.068], [3.707, 3.925, 1.775], [1.381, 7.412, 5.157], [4.558, 5.231, 9.916], [3.882, 7.399, 7.182], [7.901, 9.127, 1.591], [6.738, 7.394, 4.591], [6.661, 6.226, 1.426], [1.295, 2.185, 6.802], [7.238, 1.322, 10.209]], "O": [[0.54, 9.195, 4.146], [1.768, 9.602, 9.653], [0.293, 10.693, 1.45], [8.831, 10.104, 3.373], [5.606, 1.541, 0.586], [7.409, 4.1, 6.158], [7.589, 4.542, 2.561], [10.123, 9.114, 6.757], [5.158, 1.579, 8.478], [10.473, 10.711, 9.039], [7.597, 7.815, 7.967], [4.608, 9.49, 10.43], [7.631, 7.456, 2.791], [2.5, 0.641, 7.931], [10.241, 2.645, 1.716], [2.804, 5.905, 6.08], [8.378, 3.078, 10.768], [4.014, 6.653, 0.783], [1.294, 7.542, 0.534], [5.737, 9.853, 2.298], [2.038, 8.482, 6.879], [2.37, 3.48, 7.996], [10.457, 3.422, 7.047], [4.905, 3.3, 3.404], [2.074, 2.75, 4.983], [10.588, 1.179, 3.869], [9.851, 8.241, 1.257], [8.382, 0.124, 0.7], [5.529, 6.363, 6.118], [2.949, 5.115, 3.357], [10.103, 4.366, 4.077], [7.994, 2.016, 8.256], [5.518, 6.77, 8.922], [8.527, 0.193, 5.87], [5.852, 1.172, 5.841], [0.494, 2.144, 9.897], [1.956, 2.906, 1.916], [3.891, 0.644, 2.884], [8.378, 6.579, 5.777], [4.949, 9.055, 7.776], [2.858, 0.857, 0.049], [2.925, 6.497, 8.932], [8.575, 5.823, 0.202], [10.537, 7.666, 9.096], [5.244, 6.274, 3.419], [6.917, 7.981, 0.156], [5.956, 9.333, 4.919], [3.462, 10.846, 5.367], [5.56, 4.493, 0.779], [0.165, 4.954, 9.59], [0.369, 0.384, 6.466], [7.689, 1.608, 3.09], [2.966, 9.094, 2.05], [7.203, 10.419, 9.09], [0.049, 6.206, 6.463], [3.491, 7.988, 4.47], [8.805, 5.358, 8.021], [4.609, 3.473, 6.054], [5.945, 4.26, 8.49], [0.016, 5.208, 1.301], [3.155, 3.847, 10.587], [1.311, 7.045, 3.098]], "Sn": [[6.868, 5.834, 7.584], [10.209, 10.469, 4.983], [10.401, 6.74, 10.855], [1.007, 9.888, 7.799], [6.243, 8.671, 9.343], [9.439, 0.874, 2.229], [9.361, 4.688, 5.84], [9.499, 7.337, 7.467], [4.203, 9.748, 3.837], [4.414, 10.84, 1.038], [3.308, 7.007, 2.636], [0.902, 0.295, 10.544], [4.322, 5.04, 4.877], [0.691, 8.736, 2.13], [6.254, 2.735, 7.133], [9.146, 4.304, 1.423]]}}, "run_times": ["melt and quench on the learned potential PET-MAD-S 1.6, 6 runs (98 to 101 atoms): 7,139 to 14,833 s each on 4 vCPUs (Intel Xeon).", "r²SCAN+rVV10 relaxation in VASP, 6 runs (98 to 101 atoms): 444 to 2,503 s each on 16 vCPUs (AMD EPYC, Intel Xeon).", "r²SCAN response to a field in VASP, 4 runs (98 to 101 atoms): 1,513 to 1,940 s each on 16 vCPUs (AMD EPYC, Intel Xeon).", "r²SCAN+rVV10 force constants in VASP, 4 runs (98 to 101 atoms): 874 to 1,874 s each on 16 vCPUs (AMD EPYC, Intel Xeon).", "r²SCAN+rVV10 elastic constants in VASP, 6 runs (98 to 101 atoms): 1,418 to 2,085 s each on 16 vCPUs (AMD EPYC, Intel Xeon).", "HSE06 levels in VASP, 4 runs (98 to 101 atoms): 258 to 324 s each on 16 vCPUs (AMD EPYC, Intel Xeon).", "r²SCAN optical spectrum in VASP, 4 runs (98 to 101 atoms): 1,224 to 2,205 s each on 16 vCPUs (AMD EPYC, Intel Xeon)."]}